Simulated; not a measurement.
{"material": "β-Al₀.₇₅In₀.₅Ga₀.₇₅O₃/β-Ga₂O₃ on β-Al₀.₇₅In₀.₅Ga₀.₇₅O₃(−201)", "family": "junctions of β-Ga₂O₃'s alloys", "design": {"substrate": "beta-Al0.75In0.5Ga0.75O3", "face": "-201", "first": "beta-Al0.75In0.5Ga0.75O3", "second": "beta-Ga2O3"}, "junction": "β-Al₀.₇₅In₀.₅Ga₀.₇₅O₃/β-Ga₂O₃ on β-Al₀.₇₅In₀.₅Ga₀.₇₅O₃(−201)", "structure": "β-gallia", "substrate": "β-Al₀.₇₅In₀.₅Ga₀.₇₅O₃", "face": "(−201)", "method": {"program": "dft", "version": "0.2.0 for most permittivities and relaxations of superlattices", "settings": "PAW at 520 eV. Each layer is relaxed in r²SCAN as a strained bulk crystal. Its band edges are those of a dielectric-dependent hybrid, which is PBE0 with its share of exact exchange set once to the inverse of the layer's electronic permittivity in r²SCAN. r²SCAN adds the shifts from a finer k-mesh and from spin–orbit coupling. The potentials at the atoms of an r²SCAN superlattice line up the two layers, whose middles are held while the interfaces relax, and the barriers are the mean of its two interfaces'."}, "check_against_measurements": {"summary": "The barrier for electrons was compared with 10 measured junctions of β-(Al,Ga)₂O₃ on β-Ga₂O₃ (Bhuiyan et al., 2020, 2021 and 2023; Wakabayashi et al., 2018), each a valence offset from photoemission plus measured gaps, with up to 52% Al, which was rounded to eighths. Its mean error was 0.07 eV in a value and 0.12 eV in a change between two junctions, but nine of the ten come from one laboratory and are uncertain by 0.15 to 0.2 eV, and four are on (100), which isn't offered here since its calculated value depends by up to 0.2 eV on where the alloy's cell is cut. The barrier for holes, on which the type of alignment rests, failed its check, and the face's effect, alloys with In or more Al, other substrates and the gaps are unchecked.", "properties": {"barrier for electrons": {"bar": "met", "least_change_taken_as_resolved": "0.2 eV"}}, "failed": {"barrier for holes": "an error in a change of 0.133 eV, against a bar of 0.06 and 0.125 for predicting no change"}}, "warnings": "An alloy is one small ordered cell, the interfaces are undoped, and the atoms don't vibrate. Whether a layer could be grown, or would relax its strain, separate or take another structure, is untested.", "definitions": "The barrier for electrons is the second layer's conduction edge less the first's, and that for holes is the first's valence edge less the second's. Of the four methods, the last is the result, and the only one that the check against measurements speaks of. The substrate only sets the lattice in the plane. Strain is positive under tension, against a lattice that in an alloy is interpolated linearly between calculated ones.", "barriers_from_the_first_layer_into_the_second_eV": {"r²SCAN": {"electrons": -0.374, "holes": 0.335}, "HSE06": {"electrons": -0.301, "holes": 0.335}, "dielectric-dependent hybrid": {"electrons": -0.372, "holes": 0.196}, "that hybrid with spin–orbit coupling": {"electrons": -0.372, "holes": 0.195}}, "calculated_alignment": "staggered (type II)", "layers": [{"material": "β-Al₀.₇₅In₀.₅Ga₀.₇₅O₃", "is_an_ordered_model_of_an_alloy": true, "strains_along_the_cell_vectors_in_the_plane_percent": [0.0, 0.0], "principal_strains_in_the_plane_percent": [0.0, 0.0], "strain_along_the_growth_percent": 0.19, "mean_bonds_A": {"In–O": 2.14, "Al–O": 1.976, "Al–O in tetrahedra": 1.802, "Ga–O in tetrahedra": 1.841}, "electronic_permittivity_r2scan": 3.53, "share_of_exact_exchange": 0.283, "orbitals_of_the_edges_r2scan": {"valence": {"O 2p": 0.97, "Al 3p": 0.011, "Ga 4p": 0.005}, "conduction": {"O 2s": 0.272, "O 2p": 0.106, "In 5s": 0.235, "In 5p": 0.016, "Al 3s": 0.092, "Al 3p": 0.006, "Ga 4s": 0.267, "Ga 4p": 0.006}}, "gap_eV": {"r²SCAN": 2.835, "HSE06": 3.904, "dielectric-dependent hybrid": 4.955, "that hybrid with spin–orbit coupling": 4.957}, "structure_before_relaxing_A": {"symbols": ["O", "O", "O", "O", "O", "O", "O", "O", "O", "O", "O", "O", "In", "Al", "In", "Al", "Al", "Ga", "Ga", "Ga"], "cell": [[15.048914, 0.0, 0.0], [0.0, 3.084, 0.0], [3.455896, 0.0, 4.711415]], "positions": [[3.353391, 0.0, 1.022377], [10.877848, 1.542, 1.022377], [13.32614, 0.0, 1.036511], [5.801683, 1.542, 1.036511], [8.380074, 0.0, 1.248525], [15.904531, 1.542, 1.248525], [10.124736, 0.0, 3.46289], [2.600279, 1.542, 3.46289], [5.178669, 0.0, 3.674904], [12.703126, 1.542, 3.674904], [15.151418, 0.0, 3.689038], [7.626961, 1.542, 3.689038], [5.137366, 0.0, 0.028268], [12.661823, 1.542, 0.028268], [13.367444, 0.0, 4.683147], [5.842987, 1.542, 4.683147], [15.025032, 0.0, 1.813895], [7.500575, 1.542, 1.813895], [3.479778, 0.0, 2.89752], [11.004235, 1.542, 2.89752]]}, "structure_after_relaxing_A": {"symbols": ["O", "O", "O", "O", "O", "O", "O", "O", "O", "O", "O", "O", "In", "Al", "In", "Al", "Al", "Ga", "Ga", "Ga"], "cell": [[15.048914, 0.0, 0.0], [0.0, 3.084, 0.0], [3.494839, 0.0, 4.720564]], "positions": [[3.14277, 0.0, 1.072826], [11.17286, 1.542, 1.003584], [13.524986, -0.0, 0.927576], [5.766944, 1.542, 1.174625], [8.30814, 0.0, 1.329552], [15.851182, 1.542, 1.266978], [10.226531, -0.0, 3.366419], [2.638506, 1.542, 3.485523], [5.074484, 0.0, 3.829403], [12.75805, 1.542, 3.551724], [15.380001, -0.0, 3.596582], [7.385471, 1.542, 3.708648], [5.039123, 0.0, -0.014775], [12.844232, 1.542, -0.005639], [13.514876, -0.0, 4.710899], [5.701887, 1.542, 4.771973], [15.109181, -0.0, 1.789042], [7.434282, 1.542, 1.858262], [3.459353, 0.0, 2.928656], [11.104676, 1.542, 2.853784]]}}, {"material": "β-Ga₂O₃", "is_an_ordered_model_of_an_alloy": false, "strains_along_the_cell_vectors_in_the_plane_percent": [2.12, 1.48], "principal_strains_in_the_plane_percent": [1.48, 2.12], "strain_along_the_growth_percent": -1.42, "mean_bonds_A": {"Ga–O": 2.015, "Ga–O in tetrahedra": 1.853}, "electronic_permittivity_r2scan": 3.82, "share_of_exact_exchange": 0.262, "orbitals_of_the_edges_r2scan": {"valence": {"O 2p": 0.985, "Ga 3d": 0.011}, "conduction": {"O 2s": 0.313, "O 2p": 0.01, "Ga 4s": 0.669, "Ga 4p": 0.008}}, "gap_eV": {"r²SCAN": 2.796, "HSE06": 3.938, "dielectric-dependent hybrid": 4.779, "that hybrid with spin–orbit coupling": 4.779}, "structure_before_relaxing_A": {"symbols": ["O", "O", "O", "O", "O", "O", "O", "O", "O", "O", "O", "O", "Ga", "Ga", "Ga", "Ga", "Ga", "Ga", "Ga", "Ga"], "cell": [[15.048914, 0.0, 0.0], [0.0, 3.084, 0.0], [3.390159, 0.0, 4.640793]], "positions": [[3.339127, 0.0, 1.007052], [10.863584, 1.542, 1.007052], [13.311678, 0.0, 1.020974], [5.787221, 1.542, 1.020974], [8.362653, 0.0, 1.22981], [15.88711, 1.542, 1.22981], [10.076419, 0.0, 3.410983], [2.551962, 1.542, 3.410983], [5.127395, 0.0, 3.619819], [12.651852, 1.542, 3.619819], [15.099946, 0.0, 3.633741], [7.575489, 1.542, 3.633741], [5.136972, 0.0, 0.027845], [12.661429, 1.542, 0.027845], [13.302101, 0.0, 4.612948], [5.777644, 1.542, 4.612948], [14.999723, 0.0, 1.786705], [7.475266, 1.542, 1.786705], [3.43935, 0.0, 2.854088], [10.963807, 1.542, 2.854088]]}, "structure_after_relaxing_A": {"symbols": ["O", "O", "O", "O", "O", "O", "O", "O", "O", "O", "O", "O", "Ga", "Ga", "Ga", "Ga", "Ga", "Ga", "Ga", "Ga"], "cell": [[15.048914, 0.0, 0.0], [0.0, 3.084, 0.0], [3.479057, 0.0, 4.624187]], "positions": [[3.377523, 0.0, 1.007873], [10.90198, 1.542, 1.007873], [13.361267, -0.0, 0.995706], [5.83681, 1.542, 0.995706], [8.389129, 0.0, 1.212849], [15.913586, 1.542, 1.212849], [10.138842, 0.0, 3.411338], [2.614385, 1.542, 3.411338], [5.166704, 0.0, 3.628481], [12.691161, 1.542, 3.628481], [15.150447, -0.0, 3.616314], [7.62599, 1.542, 3.616314], [5.136654, 0.0, 0.018001], [12.661111, 1.542, 0.018001], [13.391317, 0.0, 4.606186], [5.86686, 1.542, 4.606186], [15.044232, 0.0, 1.747367], [7.519775, 1.542, 1.747367], [3.483739, 0.0, 2.87682], [11.008196, 1.542, 2.87682]]}}], "superlattice": {"thicknesses_A": {"β-Al₀.₇₅In₀.₅Ga₀.₇₅O₃": 14.2, "β-Ga₂O₃": 13.9}, "atoms_held": [1, 4, 7, 10, 13, 16, 19, 22, 25, 28, 31, 34, 37, 40, 43, 46, 49, 52, 55, 58, 61, 64, 67, 70, 73, 76, 79, 82, 85, 88, 91, 94, 97, 100, 103, 106, 109, 112, 115, 118], "structure_before_relaxing_A": {"symbols": ["O", "O", "O", "O", "O", "O", "O", "O", "O", "O", "O", "O", "O", "O", "O", "O", "O", "O", "O", "O", "O", "O", "O", "O", "O", "O", "O", "O", "O", "O", "O", "O", "O", "O", "O", "O", "In", "In", "In", "Al", "Al", "Al", "In", "In", "In", "Al", "Al", "Al", "Al", "Al", "Al", "Ga", "Ga", "Ga", "Ga", "Ga", "Ga", "Ga", "Ga", "Ga", "O", "O", "O", "O", "O", "O", "O", "O", "O", "O", "O", "O", "O", "O", "O", "O", "O", "O", "O", "O", "O", "O", "O", "O", "O", "O", "O", "O", "O", "O", "O", "O", "O", "O", "O", "O", "Ga", "Ga", "Ga", "Ga", "Ga", "Ga", "Ga", "Ga", "Ga", "Ga", "Ga", "Ga", "Ga", "Ga", "Ga", "Ga", "Ga", "Ga", "Ga", "Ga", "Ga", "Ga", "Ga", "Ga"], "cell": [[15.048914, 0.0, 0.0], [0.0, 3.084, 0.0], [5.872774, 0.0, 28.034253]], "positions": [[3.14277, 0.0, 1.072826], [6.637609, 0.0, 5.79339], [10.132448, 0.0, 10.513954], [11.17286, 1.542, 1.003584], [14.667699, 1.542, 5.724148], [3.113624, 1.542, 10.444712], [13.524986, 0.0, 0.927576], [1.970911, 0.0, 5.64814], [5.46575, 0.0, 10.368704], [5.766944, 1.542, 1.174625], [9.261783, 1.542, 5.895189], [12.756622, 1.542, 10.615753], [8.30814, 0.0, 1.329552], [11.802979, 0.0, 6.050116], [15.297818, 0.0, 10.77068], [0.802268, 1.542, 1.266978], [4.297107, 1.542, 5.987542], [7.791946, 1.542, 10.708106], [10.226531, 0.0, 3.366419], [13.72137, 0.0, 8.086983], [17.216209, 0.0, 12.807547], [2.638506, 1.542, 3.485523], [6.133345, 1.542, 8.206087], [9.628184, 1.542, 12.926651], [5.074484, 0.0, 3.829403], [8.569323, 0.0, 8.549967], [12.064162, 0.0, 13.270531], [12.75805, 1.542, 3.551724], [16.252889, 1.542, 8.272288], [4.698814, 1.542, 12.992852], [15.380001, 0.0, 3.596582], [3.825926, 0.0, 8.317146], [7.320765, 0.0, 13.03771], [7.385471, 1.542, 3.708648], [10.88031, 1.542, 8.429212], [14.375149, 1.542, 13.149776], [10.911897, 0.0, 28.019478], [8.533962, 0.0, 4.705789], [12.028801, 0.0, 9.426353], [18.717006, 1.542, 28.028614], [1.290157, 1.542, 4.714925], [4.784996, 1.542, 9.435489], [13.514876, 0.0, 4.710899], [17.009715, 0.0, 9.431463], [5.45564, 0.0, 14.152027], [5.701887, 1.542, 4.771973], [9.196726, 1.542, 9.492537], [12.691565, 1.542, 14.213101], [15.109181, 0.0, 1.789042], [3.555106, 0.0, 6.509606], [7.049945, 0.0, 11.23017], [7.434282, 1.542, 1.858262], [10.929121, 1.542, 6.578826], [14.42396, 1.542, 11.29939], [3.459353, 0.0, 2.928656], [6.954192, 0.0, 7.64922], [10.449031, 0.0, 12.369784], [11.104676, 1.542, 2.853784], [14.599515, 1.542, 7.574348], [3.04544, 1.542, 12.294912], [13.86204, 0.0, 15.169565], [17.341097, 0.0, 19.793752], [5.77124, 0.0, 24.417939], [6.337583, 1.542, 15.169565], [9.81664, 1.542, 19.793752], [13.295697, 1.542, 24.417939], [8.79687, 0.0, 15.157398], [12.275927, 0.0, 19.781585], [15.754984, 0.0, 24.405772], [16.321327, 1.542, 15.157398], [4.75147, 1.542, 19.781585], [8.230527, 1.542, 24.405772], [3.824732, 0.0, 15.374541], [7.303789, 0.0, 19.998728], [10.782846, 0.0, 24.622915], [11.349189, 1.542, 15.374541], [14.828246, 1.542, 19.998728], [18.307303, 1.542, 24.622915], [5.574445, 0.0, 17.57303], [9.053502, 0.0, 22.197217], [12.532559, 0.0, 26.821404], [13.098902, 1.542, 17.57303], [16.577959, 1.542, 22.197217], [20.057016, 1.542, 26.821404], [15.651221, 0.0, 17.790173], [19.130278, 0.0, 22.41436], [7.560421, 0.0, 27.038547], [8.126764, 1.542, 17.790173], [11.605821, 1.542, 22.41436], [15.084878, 1.542, 27.038547], [10.58605, 0.0, 17.778006], [14.065107, 0.0, 22.402193], [17.544164, 0.0, 27.02638], [18.110507, 1.542, 17.778006], [6.54065, 1.542, 22.402193], [10.019707, 1.542, 27.02638], [15.621171, 0.0, 14.179693], [4.051314, 0.0, 18.80388], [7.530371, 0.0, 23.428067], [8.096714, 1.542, 14.179693], [11.575771, 1.542, 18.80388], [15.054828, 1.542, 23.428067], [8.82692, 0.0, 18.767878], [12.305977, 0.0, 23.392065], [15.785034, 0.0, 28.016252], [16.351377, 1.542, 18.767878], [19.830434, 1.542, 23.392065], [8.260577, 1.542, 28.016252], [10.479835, 0.0, 15.909059], [13.958892, 0.0, 20.533246], [17.437949, 0.0, 25.157433], [18.004292, 1.542, 15.909059], [6.434435, 1.542, 20.533246], [9.913492, 1.542, 25.157433], [13.968256, 0.0, 17.038512], [17.447313, 0.0, 21.662699], [5.877456, 0.0, 26.286886], [6.443799, 1.542, 17.038512], [9.922856, 1.542, 21.662699], [13.401913, 1.542, 26.286886]]}, "structure_after_relaxing_A": {"symbols": ["O", "O", "O", "O", "O", "O", "O", "O", "O", "O", "O", "O", "O", "O", "O", "O", "O", "O", "O", "O", "O", "O", "O", "O", "O", "O", "O", "O", "O", "O", "O", "O", "O", "O", "O", "O", "In", "In", "In", "Al", "Al", "Al", "In", "In", "In", "Al", "Al", "Al", "Al", "Al", "Al", "Ga", "Ga", "Ga", "Ga", "Ga", "Ga", "Ga", "Ga", "Ga", "O", "O", "O", "O", "O", "O", "O", "O", "O", "O", "O", "O", "O", "O", "O", "O", "O", "O", "O", "O", "O", "O", "O", "O", "O", "O", "O", "O", "O", "O", "O", "O", "O", "O", "O", "O", "Ga", "Ga", "Ga", "Ga", "Ga", "Ga", "Ga", "Ga", "Ga", "Ga", "Ga", "Ga", "Ga", "Ga", "Ga", "Ga", "Ga", "Ga", "Ga", "Ga", "Ga", "Ga", "Ga", "Ga"], "cell": [[15.048914, 0.0, 0.0], [0.0, 3.084, 0.0], [5.872774, 0.0, 28.034253]], "positions": [[3.223371, 0.0, 1.094324], [6.637609, 0.0, 5.79339], [10.138111, 0.0, 10.505201], [11.043024, 1.542, 0.993435], [14.667699, 1.542, 5.724148], [3.077469, 1.542, 10.482929], [13.463216, -0.0, 0.983526], [1.970911, 0.0, 5.64814], [5.449131, -0.0, 10.347638], [5.891582, 1.542, 1.164422], [9.261783, 1.542, 5.895189], [12.763404, 1.542, 10.642372], [8.496026, 0.0, 1.289217], [11.802979, 0.0, 6.050116], [15.276039, 0.0, 10.72826], [0.744136, 1.542, 1.29615], [4.297107, 1.542, 5.987542], [7.787623, 1.542, 10.702397], [10.253567, -0.0, 3.426074], [13.72137, 0.0, 8.086983], [17.037542, -0.0, 12.859071], [2.635222, 1.542, 3.479479], [6.133345, 1.542, 8.206087], [9.698342, 1.542, 12.906644], [5.084665, 0.0, 3.840905], [8.569323, 0.0, 8.549967], [12.168342, 0.0, 13.21051], [12.757825, 1.542, 3.528129], [16.252889, 1.542, 8.272288], [4.57545, 1.542, 12.986618], [15.378265, -0.0, 3.615359], [3.825926, 0.0, 8.317146], [7.231093, -0.0, 12.991333], [7.419637, 1.542, 3.666794], [10.88031, 1.542, 8.429212], [14.523993, 1.542, 13.180554], [10.99363, 0.0, 28.025089], [8.533962, 0.0, 4.705789], [12.046068, 0.0, 9.429772], [18.629364, 1.542, 28.108191], [1.290157, 1.542, 4.714925], [4.764821, 1.542, 9.433153], [13.498074, -0.0, 4.711093], [17.009715, 0.0, 9.431463], [5.36069, -0.0, 14.135637], [5.715401, 1.542, 4.766599], [9.196726, 1.542, 9.492537], [12.828762, 1.542, 14.135215], [15.060503, -0.0, 1.827614], [3.555106, 0.0, 6.509606], [7.026357, 0.0, 11.18238], [7.585475, 1.542, 1.801041], [10.929121, 1.542, 6.578826], [14.450176, 1.542, 11.321789], [3.473511, -0.0, 2.956702], [6.954192, 0.0, 7.64922], [10.526275, 0.0, 12.342414], [11.08114, 1.542, 2.846854], [14.599515, 1.542, 7.574348], [2.889989, 1.542, 12.347918], [13.778422, -0.0, 15.148336], [17.341097, 0.0, 19.793752], [5.759402, -0.0, 24.427543], [6.478792, 1.542, 15.191535], [9.81664, 1.542, 19.793752], [13.318532, 1.542, 24.391364], [8.865393, 0.0, 15.092753], [12.275927, 0.0, 19.781585], [15.762759, -0.0, 24.433546], [16.21761, 1.542, 15.135368], [4.75147, 1.542, 19.781585], [8.211611, 1.542, 24.385479], [3.64781, -0.0, 15.412815], [7.303789, 0.0, 19.998728], [10.793941, -0.0, 24.649791], [11.409859, 1.542, 15.354584], [14.828246, 1.542, 19.998728], [18.298901, 1.542, 24.616065], [5.566727, 0.0, 17.539436], [9.053502, 0.0, 22.197217], [12.728056, 0.0, 26.7807], [13.108664, 1.542, 17.584369], [16.577959, 1.542, 22.197217], [19.992325, 1.542, 26.836363], [15.652039, 0.0, 17.770195], [19.130278, 0.0, 22.41436], [7.461257, -0.0, 27.101697], [8.14301, 1.542, 17.805517], [11.605821, 1.542, 22.41436], [15.21356, 1.542, 27.062347], [10.594831, 0.0, 17.761881], [14.065107, 0.0, 22.402193], [17.655119, 0.0, 27.071591], [18.093858, 1.542, 17.806191], [6.54065, 1.542, 22.402193], [9.868584, 1.542, 26.983015], [15.53079, -0.0, 14.161971], [4.051314, 0.0, 18.80388], [7.511035, -0.0, 23.422672], [8.194654, 1.542, 14.087294], [11.575771, 1.542, 18.80388], [15.071135, 1.542, 23.424351], [8.844713, 0.0, 18.769729], [12.305977, 0.0, 23.392065], [15.903142, 0.0, 28.037055], [16.341126, 1.542, 18.778192], [19.830434, 1.542, 23.392065], [8.12147, 1.542, 28.10154], [10.528178, 0.0, 15.877006], [13.958892, 0.0, 20.533246], [17.457401, -0.0, 25.206358], [17.859738, 1.542, 15.957143], [6.434435, 1.542, 20.533246], [9.883502, 1.542, 25.125607], [13.957714, 0.0, 17.013041], [17.447313, 0.0, 21.662699], [5.807849, -0.0, 26.307724], [6.474123, 1.542, 17.056427], [9.922856, 1.542, 21.662699], [13.570157, 1.542, 26.23944]]}}, "run_times": ["r²SCAN relaxation of a strained layer in the DFT code, 2 runs (20 atoms): 35 to 57 s each on 16 vCPUs (AMD EPYC, Intel Xeon).", "r²SCAN bands and permittivity of a strained layer in the DFT code, 2 runs (20 atoms): 65 to 119 s each on 16 vCPUs (AMD EPYC, Intel Xeon).", "r²SCAN, HSE06, dielectric-dependent hybrid and spin–orbit levels of a strained layer in the DFT code, 2 runs (20 atoms): 48 to 70 s each on 16 vCPUs (AMD EPYC, Intel Xeon).", "r²SCAN relaxation of the superlattice (120 atoms): 437 s on 16 vCPUs (Intel Xeon)."]}